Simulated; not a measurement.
{"formula": "CdAl2Te4", "space_group": "I-4", "property": "self-trapping of a carrier as a small polaron", "of": {"carrier": "electron"}, "method": {"name": "r²SCAN+rVV10 supercell at one k-point, searched from several distortions in PBEsol, with the carrier's self-interaction avoided by taking its energy from an orbital of the distorted, neutral cell and its forces from a run with a twentieth of it, and corrected for the cell's size", "program": "VASP 6.6.1, with our DFT code for the permittivities, and pydefect 0.10.1 for the correction", "known_error": "In 34 cases in oxides and halides, of which only three were free holes, it agreed with measurement on whether a carrier traps itself."}, "notes": ["A starting distortion around a single atom was calculated for Cd and Al, and for no other element.", "The values leave out spin–orbit coupling.", "The remaining notes are on the crystal's structure and ground state.", "The gap in r²SCAN+rVV10 is typically 20 to 30% too narrow, by our tests.", "With spin–orbit coupling a gap in r²SCAN+rVV10 is usually too narrow, so it needn't be nearer the real one than the gap without."], "values": {"trapping_energy_eV": 0.0}, "structure": {"cell": {"a": 6.193, "c": 11.782}, "sites": [["Cd", "2a", 0, 0, 0], ["Al", "2b", 0, 0, 0.5], ["Al", "2c", 0, 0.5, 0.25], ["Te", "8g", 0.2261, 0.2455, 0.6378]], "relaxed_in": "r²SCAN+rVV10", "starting_structure": "a calculated one from the Materials Project"}, "ground_state": {"method": "r²SCAN+rVV10", "program": "our DFT code", "energy_above_hull_meV_per_atom": 0, "magnetic_order": "none"}, "notes_on_the_results": {"notes": ["The supercell has 56 atoms, and its images lie 12.4 Å apart. In that cell, at one mean-value k-point, away from Γ, VASP relaxed three starting distortions with PBEsol, in which none bound the electron, and then the likeliest of them with r²SCAN+rVV10. In r²SCAN+rVV10, at that k-point, the undistorted cell's lowest empty orbital is 48% on Te, 30% on Cd and 22% on Al, counting only what lies within spheres about the atoms, which would miss much of it if it is s-like.", "No self-trapped electron was found. Held on and around one Al (one with 4 Te neighbours), it costs 0.50 eV more than a free electron at the conduction-band bottom, and is on the verge of spreading out. So the trapping energy is given as 0. A large polaron, wider than the cell, isn't ruled out."]}, "run_times": {"this_property": ["Our DFT code, r²SCAN single point, 2 runs (7 atoms): 9 s (4×4×4 k-mesh) and 17 s (200 k-points) on 4 vCPUs (AMD EPYC).", "Our DFT code, r²SCAN single point with band energies, 2 runs (7 atoms, 4×4×4 k-mesh): 11 s (bands at 26 k-points) and 18 s (bands at 62 k-points) on 4 vCPUs (AMD EPYC).", "Our DFT code, r²SCAN DFPT Γ-point phonons, permittivity and Born charges with their ground state (7 atoms, 75 k-points, 7×7×7 k-mesh for the density and further k-points of its own for the field's response): 2.2 min on 4 vCPUs (AMD EPYC 9R45).", "pydefect, finite-size charge corrections: 3 s on 4 vCPUs (Intel Xeon)."]}}